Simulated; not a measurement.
{"formula": "KHF2", "space_group": "I4/mcm", "property": "quasiparticle band gap", "method": {"name": "G₀W₀ from r²SCAN, without phonons or spin–orbit coupling", "program": "dft", "known_error": "In our tests on 11 crystals to which it gave over 7 eV, G₀W₀ from r²SCAN missed the measured band gap by 0.45 eV on average and by up to 0.9, and was too wide in all five oxides and too narrow in three of four fluorides."}, "notes": ["Excitons absorb light below this gap: in our calculations on halides by 0.1 eV in a network with a narrow gap, as in PbI₂, and by 0.5 to 2.3 eV where the gap is wide or the complexes are separate, as in NaCl, LiF and Cs₂TiBr₆.", "The DFT code gives the quasiparticle levels, and our own scripts extrapolate them in plane waves and k-points and interpolate them onto a denser mesh of k-points.", "Coordinates of k are in the reciprocal axes of the conventional cell."], "caution": "Some of these results are doubtful; see the notes after them.", "structure": {"cell": {"a": 5.615, "c": 6.731}, "sites": [["K", "4a", 0, 0, 0.25], ["H", "4d", 0, 0.5, 0], ["F", "8h", 0.1434, 0.6434, 0]], "relaxed_in": "r²SCAN", "starting_structure": "a measured one from the Crystallography Open Database"}, "values": {"band_gap_eV": 12.25, "gap_type": "direct, or nearly so", "valence_top_at": "Γ", "conduction_bottom_at": "Γ", "least_direct_gap_eV": 12.25, "numerical_error_eV": 0.12, "quasiparticle_weight_at_valence_top": 0.83, "quasiparticle_weight_at_conduction_bottom": 0.91, "gap_between_the_same_states_in_r²SCAN_eV": 8.07, "gap_between_the_same_states_with_bare_exchange_eV": 18.8}, "ground_state": {"method": "r²SCAN", "program": "dft", "energy_above_hull_meV_per_atom": 0, "band_gap_eV": 7.99, "magnetic_order": "none"}, "notes_on_the_results": {"notes": ["Other k-points, in another valley or along a flat band, lie so near an edge in energy that whether the gap is direct is too close to tell. Taken at face value, the valence band is 0.02 eV lower at the zone-boundary point k = (0, 0, 1) than at Γ.", "In r²SCAN the valence-band top is at the zone-boundary point k = (0, 0, 1), where G₀W₀'s band is too near its own top to tell which is higher.", "In r²SCAN, G₀W₀'s two edge states lie 0.07 eV farther apart than r²SCAN's own band edges.", "On 64 k-points, with the screening and the empty bands cut off at 100 eV, G₀W₀'s gap is an unconverged 11.39 eV. Extrapolating the mesh, from 32 and 64 points, changes that by −0.01 eV. Extrapolating the basis, by runs with harder PAW files and cutoffs of up to 400 eV on a coarser mesh, and by a remainder that is fitted to higher cutoffs in small cells, changes it by +0.87 eV. The numerical error is about ±0.12 eV, mostly from the basis.", "Leaving out phonons usually makes so wide a gap wider than the real one, but G₀W₀ itself can fall short here, and the two errors then partly cancel: against measured gaps with the phonons' narrowing removed, G₀W₀ from r²SCAN was 0.3 eV too narrow in MgO and 0.9 in LiF."]}, "run_times": {"this_property": ["G₀W₀@r²SCAN quasiparticle energies with their ground state, 6 runs (8 atoms): from 6 s (4 k-points, 265 bands, 100 eV screening cutoff) to 74 s (4 k-points, 1,951 bands, 400 eV screening cutoff) on 4 vCPUs (Intel Xeon), summing to 2.3 min."]}}